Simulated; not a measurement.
{"step": "RuCp2* → Ru(cyclo[CCHCHCHCH])(Cp)* + H*", "covered_by": "(Cp)*, 4 in the cell, or 2.5 a nm²", "abbreviations": {"Cp": "cyclopentadienyl, C5H5"}, "face": "RuAl(100)", "about": "Part of a network of reactions for the thermal atomic layer deposition of RuAl on itself. The slab was cut from the crystal at rev-vdW-DF2's lattice (a = 2.993 Å), and is 8.8 Å thick, with its lowest 57% of atoms held and Al outermost. In rev-vdW-DF2 it had the lowest surface energy of 8 endings of 5 low-index faces that aren't polar, each in its smallest cell, at chemical potentials midway between those of the film's equilibria with its two neighbouring solids. In rev-vdW-DF2's tests of this slab with Cl, CO and an adatom, a finer k-mesh than the energies' moved an energy of adsorption by up to 0.02 eV (0.9%), a wider cell (where the site was the same) by 0.02 eV (0.9%), and more held layers by 0.02 eV (1.2%), where the percentages are of those energies' mean size.", "method": "Plane-wave PAW DFT in our DFT code. rev-vdW-DF2 made the structures and vibrations, from starts that learned potentials proposed, and r²SCAN+rVV10, optB88-vdW and RPBE are single points on those structures. optB88-vdW is close kin to rev-vdW-DF2, so their agreement shows little. RPBE has no dispersion, so it binds large fragments too weakly, to the slab and to each other. A star marks what is adsorbed. Energies are electronic, with no zero-point energy unless they say so. PET-MAD ran with D3 dispersion. The slab is Al72Ru54, with its lowest 72 atoms held, in a cell of 1.61 nm² by 30 Å, with a dipole correction. Its k-mesh is 2×2 shifted for structures and 3×3 for energies, which are extrapolated from a Gaussian smearing of 0.2 eV. Each energy had a search for lower electronic states. rev-vdW-DF2's also tested for a magnet, and the other methods have spin only where it found one. In a bond or a structure the slab's atoms are marked (s) and the layer's (l), and z is from the slab's highest atom under the layer alone. Atoms count as bonded within 1.22 times the sum of their covalent radii plus 0.1 Å, and hollows of different stacking aren't told apart. Wavenumbers are with the slab held still, so by the reduced mass the stretch of a bond to one of its atoms is too low, by up to about half where that atom is much the lighter. The layer is held still too, so the stretch of a heavy atom's bond to one of its light atoms can be several times too low. The layer's copies are spectators, and whatever the equation names is added to them. Every structure has that same count, which stay whole on the slab but are arranged anew, and its energy is taken against the layer alone, as its own search arranged it, which needn't be the lowest way. What is added can squeeze the spectators into the rest of a small cell, which can cost more than on a wide face at this coverage. Only a metal atom that is added, bare or in a complex, may bond to spectators, and not if one of its ligands is their like. Any other bond to one counts as another species, and so as another step. Whether such a layer would form, or last at a process's temperature, isn't tested here. Each reactant and product is at its lowest found, in a cell of its own with the whole layer. But RuCp2* was sought by landing the free molecule, so a lower form may lie behind a barrier. A path may pass through such a form, and the values still count from the given one.", "the_layer_alone_in_rev-vdW-DF2": {"copies_by_their_bonds": {"C to 1 Al": 3, "C to 1 Al (×2)": 1}}, "search": "The learned potential PET-MAD began 18 scans and 40 guesses with the bonds half made, tried tops in 64 further arrangements of the spectators, and refined the lowest. DFT tried 2 of its lowest paths, and a lower one may exist. Moves between sites, of the spectators too, are taken to be faster than the step.", "known_errors": ["Against 15 barriers of small molecules on Ru, Rh, Ir and NiAl, derived from measurements (three are those of functionals that match molecular beams, one of them RPBE), the mean absolute error was 0.41 eV (46% of the mean size) in rev-vdW-DF2, 0.50 (55%) in r²SCAN+rVV10, 0.35 (39%) in optB88-vdW and 0.16 (18%) in RPBE. On average rev-vdW-DF2 put the 7 from the gas 0.56 eV (77%) too low, the 5 splittings on the surface 0.29 eV (31%) too low and the 3 recombinations 0.28 eV (22%) too high. In rev-vdW-DF2, 29 differences between them of over 0.2 eV (0.87 on average) were 58% off, and 86% had the right sign. So rev-vdW-DF2 missed our pass mark (0.2 eV and 25%, with differences under 50% off and 85% right in sign). RPBE met it. Trends between faces are barely tested. No measured case had a halogen, a precursor or a large ligand, or was on Mo or a silicide.", "In all 26 whole reactions that were checked against tabulated enthalpies (of metal halides, carbonyls and RuO₄), all four methods put the way from the gaseous precursor to the film too far uphill, by a mean 1.6 to 1.9 eV a molecule (47% to 57% of the mean size). Their spread doesn't show this error, and how it's shared among the steps is unknown.", "That check is of clean faces. Among spectators only two values were checked, water's binding among O on Ru and CO's barrier to burning among O on Rh (with 0.44 of a layer, against the measured 0.5), and the mean absolute error was 0.18 eV (20% of the mean size) in rev-vdW-DF2, 0.33 (37%) in r²SCAN+rVV10, 0.18 (21%) in optB88-vdW and 0.27 (30%) in RPBE. These are too few for a pass.", "A lower arrangement may exist. A fragment that is no step's reactant has seldom had such a start.", "Of 161 random states and tops on covered faces, a search twice as long from another seed found one lower by over 0.1 eV for 29 (18%), by 1.12 eV at most, and only a higher one for 25. It found one for 1 of the 2 that had none.", "In 14 random cases with no spin in the narrower cells, VASP's r²SCAN+rVV10 gave the saddles' heights over their two ends within 0.008 eV of this program's on average (1.0% of their mean size), and 0.04 eV at worst."], "outcome": "The top is a saddle that was converged on DFT's forces, with a negative curvature along its mode. DFT relaxations from its two sides gave the structures before and after it. Those could stop at 0.05 eV/Å, so either may be a shelf and no true minimum. It's the highest point of a path of several stages, not all of which DFT followed.", "top_above_the_reactants_eV": {"covered": {"rev-vdW-DF2": 1.52, "r²SCAN+rVV10": 1.73, "optB88-vdW": 1.46, "RPBE": 2.52, "range": "1.06 eV, 59% of their mean size (0.27 eV without RPBE)"}, "clean": {"rev-vdW-DF2": 0.97, "r²SCAN+rVV10": 1.03, "optB88-vdW": 0.99, "RPBE": 1.3}}, "top_above_the_free_molecule_eV": {"covered": {"rev-vdW-DF2": 0.88, "r²SCAN+rVV10": 1.02, "optB88-vdW": 0.63, "RPBE": 3.06, "range": "2.43 eV, 174% of their mean size (0.39 eV without RPBE)", "signs": "agree"}, "clean": {"rev-vdW-DF2": 0.43, "r²SCAN+rVV10": 0.44, "optB88-vdW": 0.36, "RPBE": 1.46}}, "rates": {"about": "By transition-state theory, at kT/h over the highest in free energy of the top and the two sides, with no tunnelling, diffusion or count of equivalent paths. Where two fragments meet, a constant is per site, and is to be multiplied by both coverages. The adsorbate's atoms vibrate harmonically on a rigid slab, with imaginary modes and those under 50 cm⁻¹ raised to that, which understates the entropy of what is loosely bound. They leave out the layer's own vibrations and the entropy of its arrangements. The products apart have no energy here, so no rise to them is counted.", "°C": [200, 300, 400], "forward": {"rev-vdW-DF2_zero_point_change_to_the_top_eV": -0.15, "rev-vdW-DF2_prefactor_over_the_top_at_300_°C_per_s": "1.4e+11", "log10_rate_constant_per_s": {"rev-vdW-DF2": [-3.4, -0.9, 0.9], "r²SCAN+rVV10": [-5.7, -2.8, -0.7], "optB88-vdW": [-2.8, -0.3, 1.4], "RPBE": [-14.2, -9.7, -6.6], "range": [11.4, 9.4, 8.0], "range_without_RPBE": [2.9, 2.5, 2.1]}}, "from_the_gas": {"about": "Of an ideal gas that is trapped at every collision, and then either leaves or takes this step, on 15 sites a nm². It assumes a free way to where the path begins, which may be a ready hole in the layer, so the real chance may be orders of magnitude lower.", "collisions_per_site_and_s_at_10_Pa": [5300.0, 4800.0, 4500.0], "log10_chance_per_collision_if_the_way_in_is_free": {"rev-vdW-DF2": [-13.5, -11.9, -10.8], "r²SCAN+rVV10": [-15.0, -13.2, -11.9], "optB88-vdW": [-10.9, -9.8, -9.0], "RPBE": [-36.7, -31.1, -27.1], "range": [25.8, 21.3, 18.1], "range_without_RPBE": [4.1, 3.4, 2.9]}}}, "in_rev-vdW-DF2": {"apart": {"RuCp2*": "it lies clear of the slab"}, "along_the_path": {"before": {"eV_against_the_top_on_the_structures_mesh": -0.01, "parting_C18–H19_Å": 1.98, "bonded": "C to 1 Al"}, "top": {"eV_against_the_top_on_the_structures_mesh": 0.0, "parting_C18–H19_Å": 2.16, "bonded": "C to 1 Al"}, "after": {"eV_against_the_top_on_the_structures_mesh": -0.88, "parting_C18–H19_Å": 3.32, "bonded": "C to 1 Al; H to 1 Al"}}, "at_the_top": {"bonds_to_the_slab_Å": {"C18–Al(s)": [2.06]}, "own_bonds_Å": {"Ru1–C2": 2.21, "Ru1–C4": 2.22, "C2–C4": 1.42, "Ru1–C6": 2.23, "C4–C6": 1.44, "Ru1–C8": 2.23, "C6–C8": 1.42, "Ru1–C10": 2.2, "C2–C10": 1.44, "C8–C10": 1.43, "Ru1–C12": 2.19, "Ru1–C14": 2.18, "C12–C14": 1.43, "Ru1–C16": 2.22, "C14–C16": 1.43, "Ru1–C18": 2.3, "C16–C18": 1.44, "Ru1–H19": 1.72, "Ru1–C20": 2.2, "C12–C20": 1.43, "C18–C20": 1.46}, "bader_charge_e": -0.28, "bader_charges_e": {"Ru1": 0.7, "C2": -0.09, "C4": -0.09, "C6": -0.08, "C8": -0.09, "C10": -0.1, "C12": -0.1, "C14": -0.11, "C16": -0.11, "C18": -0.54, "C20": -0.13}, "work_function_eV": {"the_layer_alone": 3.81, "with_it": 2.96}, "wavenumbers_cm-1": "28 56 67 80 93 113 153 193 208 325 341 356 378 380 394 470 561 570 590 602 709 804 812 817 823 831 834 839 851 857 884 896 902 914 965 983 1000 1001 1013 1037 1042 1049 1105 1108 1148 1238 1270 1335 1345 1350 1367 1386 1392 1416 3062 3119 3131 3133 3145 3150 3150 3159 3169", "to_the_nearest_spectators_Å": ["H7–H(l) 1.96", "C16–H(l) 2.43", "Ru1–H(l) 2.81"], "structure_Å": "Ru1 0.00 0.00 3.76; C2 -0.27 1.65 5.21; H3 -1.22 1.84 5.71; C4 0.15 2.21 3.98; H5 -0.39 2.92 3.37; C6 1.46 1.68 3.68; H7 2.03 1.92 2.79; C8 1.85 0.80 4.72; H9 2.77 0.23 4.77; C10 0.77 0.77 5.67; H11 0.75 0.17 6.58; C12 -0.13 -2.14 4.17; H13 0.54 -2.63 4.88; C14 -1.39 -1.53 4.47; H15 -1.86 -1.47 5.45; C16 -1.91 -1.00 3.25; H17 -2.85 -0.46 3.18; C18 -1.03 -1.29 2.15; H19 0.23 0.47 2.12; C20 0.10 -1.97 2.77; H21 1.00 -2.30 2.25; Al(s) -1.25 -1.04 0.11; H(l) 3.02 3.60 2.86; H(l) -3.74 -2.33 2.33; H(l) -1.99 1.55 2.53"}}, "notes": ["In RPBE the reactant lies above the free molecule at this structure, so barriers and rates from that state mean little there."], "doubts": ["Some of these results are doubtful; see the notes after them."], "notes_on_the_results": {"doubts": ["On a rigid slab the saddle has no imaginary mode, so its lowest one is left out of the rates.", "The new bond has already formed in the minimum before this top. DFT didn't follow the way there, so the barrier may be too low."]}, "run_times": ["a search for a fragment's layers with the learned potential PET-MAD (226 atoms): 6,252 s on 16 vCPUs (AMD EPYC).", "anneals by molecular dynamics, and relaxations with a learned potential, and not DFT (166 atoms): 104 s on one shared H100.", "relaxations with a learned potential, and not DFT (166 atoms): 3 s on one shared H100.", "rev-vdW-DF2 relaxation of a slab in our DFT code, 4 runs (166 atoms): 595 to 931 s each on 16 vCPUs (AMD EPYC).", "rev-vdW-DF2 single point on a slab in our DFT code, with a search for lower electronic states, 3 runs (166 atoms): 104 to 471 s each on 16 vCPUs (AMD EPYC, Intel Xeon).", "a search for a fragment's poses with the learned potential PET-MAD (147 atoms): 1,067 s on 16 vCPUs (AMD EPYC).", "a search for a step's saddles with the learned potential PET-MAD, 2 runs (147 to 187 atoms): 2,346 to 3,134 s each on 16 vCPUs (AMD EPYC).", "a search for a fragment's poses among spectators with the learned potential PET-MAD (187 atoms): 833 s on 16 vCPUs (AMD EPYC).", "rev-vdW-DF2 search for a saddle and its ends in our DFT code, with the learned potential PET-MAD choosing the steps (187 atoms): 11,457 s on 16 vCPUs (Intel Xeon).", "r²SCAN+rVV10 single point on a slab in our DFT code, with a search for lower electronic states, 2 runs (166 to 187 atoms): 262 to 286 s each on 16 vCPUs (AMD EPYC).", "optB88-vdW single point on a slab in our DFT code, with a search for lower electronic states, 2 runs (166 to 187 atoms): 90 to 113 s each on 16 vCPUs (AMD EPYC).", "RPBE single point on a slab in our DFT code, with a search for lower electronic states, 2 runs (166 to 187 atoms): 85 to 169 s each on 16 vCPUs (AMD EPYC, Intel Xeon).", "a run of our DFT code that needed more memory (187 atoms): 832 s on 16 vCPUs (Intel Xeon).", "rev-vdW-DF2 single point on a slab in our DFT code, with a search for lower electronic states (187 atoms): 246 s on 32 vCPUs (AMD EPYC).", "rev-vdW-DF2 force constants of an adsorbate by finite differences in our DFT code, 4 runs (187 atoms): 1,067 to 2,065 s each on 16 vCPUs (AMD EPYC, Intel Xeon)."]}